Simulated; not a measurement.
{"formula": "Li3BaCrN3", "space_group": "R-3", "property": "Bader charges", "method": {"name": "r²SCAN, with Bader's analysis of the density", "program": "our DFT code", "known_error": "In our tests on over 100 crystals, our DFT code's and VASP's mean charges of an element differed by 0.01 e in the median, and by about 0.3 e at most, in perchlorates, where our DFT code's match a calculation with all the electrons."}, "notes": ["A Bader charge is not an oxidation state: in a salt it's usually smaller, and in an alloy it also counts how the atoms share the space.", "Our own script averages the atoms' charges, and gives any maximum of the density on a bond between two like atoms of a non-metal or metalloid to those atoms.", "The remaining notes are on the crystal's structure and ground state.", "r²SCAN can choose the wrong magnetic order, or give one to a crystal that really has none.", "r²SCAN puts the magnetic metals Cr, Fe and Co too low in energy beside many of their compounds, so this crystal's energy above the hull may be too high."], "caution": "The crystal's structure or ground state is in some doubt; see the notes after the results.", "values": {"mean_charges_e": {"Li": 0.86, "Ba": 1.34, "Cr": 1.23, "N": -1.72}, "mean_basin_volumes_Å3": {"Li": 3.2, "Ba": 23.1, "Cr": 11.4, "N": 18.5}}, "structure": {"cell": {"a": 5.906, "c": 19.764}, "sites": [["Li", "18f", 0.0257, 0.3905, 0.3679], ["Ba", "6c", 0, 0, 0.162], ["Cr", "6c", 0, 0, 0.4324], ["N", "18f", 0.0068, 0.2861, 0.5951]], "relaxed_in": "r²SCAN", "starting_structure": "a guess, made by putting other elements into a structure that a learned potential had relaxed, and scaling its cell"}, "ground_state": {"method": "r²SCAN", "program": "our DFT code", "energy_above_hull_meV_per_atom": 54, "magnetic_order": "antiferromagnetic"}, "notes_on_the_results": {"notes": ["The remaining notes are on the crystal's structure and ground state.", "Without a U, the gap in r²SCAN of a compound with moments on an open d shell can be several times too narrow."]}, "run_times": {"this_property": ["Our DFT code, r²SCAN single point with Bader charges (32 atoms, 100 k-points, spin-polarised): 2.4 min on 16 vCPUs (Intel Xeon)."]}}